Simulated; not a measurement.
{"formula": "Ba4Sr2Y3Sb3O18", "space_group": "P1", "property": "orbital make-up of the electronic states", "method": {"name": "r²SCAN, with Löwdin's projections of the states", "program": "our DFT code", "known_error": "In our tests on 61 crystals, our DFT code and VASP agreed within 0.05 eV on a centre and 1 point on a share nine times in ten, but another choice of orbitals often changes a share by 10 to 60% of itself, and typically moves a centre by 0.1 eV, or by 0.3 for an early metal's d and 0.7 for a metal's p."}, "notes": ["Our DFT code projects the states on free atoms' orbitals, made orthogonal by Löwdin's method, and our own script averages over energy, so counts and shares are approximate.", "A shell's centre is the mean energy of the middle 80% of its filled states, over all its element's atoms, and its marks are the means around their 10% and 90% points. Its count includes its share of the bonds, so a formally empty shell has one too.", "What a shell has below the lowest energy that is counted, as in the 2s bands of N, O and F, is left out, so its count can be short.", "Energies are from the valence-band top, and states are counted down to −12 eV, or −17 for Ba 5p and Sb 5s. A shell may have gaps between its marks, so its centre is a mean and needn't be a level. Weight in a distant band can pull a mark far out, and the centre too.", "The shares of the highest filled and the lowest empty state are means over any states that are degenerate with them. Those within 0.3 eV can differ, since a flatter band nearby can outweigh that state.", "The rest of the states lies in shells that aren't named, such as most elements' outer s, or in no orbital, as between the atoms. At the lowest empty state it is so large that the named shells are a poor description. Most metals' empty p shells aren't projected on, so their neighbours' counts and shares take in part of that weight.", "The empty d shells of Ba and Sr are projected on for the shares, and not for the counts.", "The d shells of Ba, Sr and Y are wide enough to take in part of the neighbours' states, so their weight in the filled states can be too high.", "These states are calculated without spin–orbit coupling, which would split Ba 5p and Sb 5p.", "The remaining notes are on the crystal's structure and ground state.", "The gap in r²SCAN is typically 20 to 30% too narrow, by our tests."], "values": {"filled_shells": {"Ba 5p": {"electrons_per_atom": 5.9, "centre_eV": -10.41, "lower_mark_eV": -10.6, "upper_mark_eV": -9.5}, "Y 4d": {"electrons_per_atom": 1.4, "centre_eV": -2.34, "lower_mark_eV": -5.8, "upper_mark_eV": -1.1}, "Sb 5s": {"electrons_per_atom": 0.7, "centre_eV": -7.16, "lower_mark_eV": -7.4, "upper_mark_eV": -7.0}, "Sb 5p": {"electrons_per_atom": 1.1, "centre_eV": -3.95, "lower_mark_eV": -4.3, "upper_mark_eV": -3.4}, "O 2p": {"electrons_per_atom": 5.1, "centre_eV": -1.61, "lower_mark_eV": -4.3, "upper_mark_eV": -0.4}}, "shares_within_0.3_eV_of_the_valence_band_top_percent": {"O 2p": 96, "Ba 5d": 1, "Sr 4d": 1, "the rest": 2}, "shares_within_0.3_eV_of_the_conduction_band_bottom_percent": {"Sb 5s": 29, "O 2p": 23, "Y 4d": 13, "Ba 5d": 1, "Sr 4d": 1, "the rest": 33}, "shares_of_the_highest_filled_state_percent": {"O 2p": 96, "Ba 5d": 2, "Sr 4d": 1, "the rest": 1}, "shares_of_the_lowest_empty_state_percent": {"Sb 5s": 20, "O 2p": 19, "the rest": 61}}, "structure": {"cell": {"a": 5.931, "b": 5.92, "c": 13.259, "alpha": 102.81, "beta": 103.1, "gamma": 90.27}, "sites": [["Ba", "1a", 0, 0, 0], ["Ba", "1a", 0.168, 0.1702, 0.3337], ["Ba", "1a", 0.3379, 0.3349, 0.6692], ["Ba", "1a", 0.6695, 0.6676, 0.3343], ["Sr", "1a", 0.5076, 0.4965, 0.0002], ["Sr", "1a", 0.8459, 0.8268, 0.6638], ["Y", "1a", 0.2554, 0.7532, 0.5022], ["Y", "1a", 0.5846, 0.0825, 0.1659], ["Y", "1a", 0.92, 0.4161, 0.8342], ["Sb", "1a", 0.0844, 0.5824, 0.1657], ["Sb", "1a", 0.4211, 0.9173, 0.8343], ["Sb", "1a", 0.7546, 0.2537, 0.5027], ["O", "1a", 0.1871, 0.6871, 0.3241], ["O", "1a", 0.1668, 0.7151, 0.8498], ["O", "1a", 0.218, 0.1863, 0.8364], ["O", "1a", 0.3048, 0.3303, 0.1672], ["O", "1a", 0.3048, 0.8151, 0.6775], ["O", "1a", 0.3322, 0.786, 0.1463], ["O", "1a", 0.525, 0.0339, 0.9911], ["O", "1a", 0.5179, 0.035, 0.519], ["O", "1a", 0.5334, 0.5052, 0.502], ["O", "1a", 0.6264, 0.6522, 0.8411], ["O", "1a", 0.6533, 0.1503, 0.3444], ["O", "1a", 0.6793, 0.1037, 0.8111], ["O", "1a", 0.8401, 0.371, 0.182], ["O", "1a", 0.8539, 0.3698, 0.6595], ["O", "1a", 0.8649, 0.8352, 0.1657], ["O", "1a", 0.9774, 0.0041, 0.5074], ["O", "1a", 0.9956, 0.4684, 0.4863], ["O", "1a", 0.9701, 0.479, 0.0091]], "relaxed_in": "r²SCAN", "starting_structure": "a calculated one from the Materials Project"}, "ground_state": {"method": "r²SCAN", "program": "our DFT code", "energy_above_hull_meV_per_atom": 12, "magnetic_order": "none"}, "notes_on_the_results": {"notes": ["The highest energy at which Ba 5p holds most of the states is −10.11 eV, and the next band begins 2.55 eV above that."]}, "run_times": {"this_property": ["Our DFT code, r²SCAN single point with density of states, 2 runs (30 atoms, 75 k-points, 500-point k-mesh for the density of states): 5.3 to 6.4 min each on 16 vCPUs (AMD EPYC).", "Of these, the runs added for the analysis of the shells (methods run: r²SCAN) used 1.7 vCPU-hours.", "Of these, the runs added for the analysis of the band edges (methods run: r²SCAN) used 86 vCPU-minutes.", "A calculation may also rest on runs that weren't added for it."]}}